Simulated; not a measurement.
{"formula": "ErMoO4F", "space_group": "P2_1/c", "property": "point defect", "of": {"defect": "Zr on Er's site"}, "method": {"name": "DD-RSH-CAM supercell at one k-point, with the atoms held where r²SCAN left them after a search in PBEsol, and corrected for its size", "program": "VASP 6.6.1, with our DFT code for the band gap and the permittivities, and pydefect 0.10.1 for the correction", "known_error": "Seventeen donors' levels were 0.19 eV from measured ones on average, but the six deeper than 0.1 eV were 0.4 off and the worst 1.7."}, "notes": ["Charges from +1 to −3 were calculated, in a supercell of 84 atoms whose images lie 9.8 Å apart. There, at one mean-value k-point, away from Γ, VASP relaxed 18 defect structures with PBEsol, and then, with r²SCAN, the best at each charge that the defect held. A relaxation stops, often at its first step in the second functional, once it is predicted to gain under 4 meV more in the first or 8 meV in the second, and that gain is counted. One that runs out of steps may have up to 50 meV left. The size correction (after Kumagai and Oba) uses a static permittivity of 8.9 to 11.6 by axis.", "Only the nearest neighbours are listed, so longer bonds may be left out.", "The remaining notes are on the crystal's structure and ground state.", "Er is calculated as trivalent, with its 4f electrons held in the core, so their moment and levels are left out. Its PAW file is pslibrary's, regenerated with an added f projector that was set by agreement with VASP.", "The gap in r²SCAN is usually too narrow, but the 4f levels that are left out, above all Pr's and Tb's, can really lie inside a wide gap, and make the real one narrower still."], "caution": "Some of these results are doubtful; see the notes after them.", "structure": {"cell": {"a": 5.161, "b": 12.183, "c": 6.587, "beta": 113.22}, "sites": [["Er", "4e", 0.1388, 0.0506, 0.3006], ["Mo", "4e", 0.4221, 0.1437, 0.871], ["O", "4e", 0.1905, 0.0651, 0.9625], ["O", "4e", 0.2602, 0.6536, 0.4039], ["O", "4e", 0.3081, 0.2219, 0.2945], ["O", "4e", 0.4976, 0.069, 0.6628], ["F", "4e", 0.0427, 0.5984, 0.9623]], "relaxed_in": "r²SCAN", "starting_structure": "a calculated one from the Materials Project"}, "values": {"host_band_gap_eV": 6.98, "stable_charges": [1, 0], "further_charges_may_be_stable": true, "transition_levels": [{"charges": "+1/0", "above_valence_band_eV": 5.26, "below_conduction_band_eV": 1.72}]}, "ground_state": {"method": "r²SCAN", "program": "our DFT code", "energy_above_hull_meV_per_atom": 0, "magnetic_order_without_4f_moments": "none"}, "notes_on_the_results": {"notes": ["VASP then ran DD-RSH-CAM on three of the defect's structures and on the perfect cell, with the atoms held. Those are the states that were stable in r²SCAN or might become so, with any other spin that lay lowest in PBEsol but that neither of the two could hold, and the hybrid hasn't tested any other charge. The valence-band top is the perfect cell's highest level, moved by r²SCAN's step from its k-point to the true top, and the gap of 7.0 eV is DD-RSH-CAM's by our DFT code. The 4f electrons of Er are held in the core, so any band edge, level or trapping that they would bring is left out. DD-RSH-CAM's share of exact exchange falls from 100% at short range to 28% at long range, which is the inverse of the crystal's electronic permittivity, and is half way between at 0.3 Å. Where a band edge is made of d levels whose shell isn't full, DD-RSH-CAM's gap can be far too wide: by 1 to 3 eV in the monoxides from MnO to NiO (Liu et al., 2020, J. Phys.: Condens. Matter 32, 015502). In our tests it is 0.7 eV too wide in TiO₂, whose shell is empty, and in LiCoO₂, whose cobalt has no moment, it is 6.5 eV where HSE06 gives 4.2.", "As the Fermi level rises through the gap, the defect's charge goes from +1 to 0. (+1/0) lies 5.26 eV above the valence-band top and 1.72 eV below the conduction-band bottom. No negative state was found to be stable in the gap (but no starting structure put a second electron into the first one's distortion).", "Counting from the valence-band top, the study from r²SCAN's energies, in HSE06's gap of 5.2 eV, has (+1/0) at 3.78 eV. That puts (+1/0) 1.45 eV below HSE06's conduction-band bottom. That study's energy at a charge of 0 isn't plain r²SCAN's, whose self-interaction tends to spread a carrier. The trapped electron's energy is taken from its orbital, as calculated in the same structure without that carrier.", "At a charge of +1, it has 2 F at 2.11 to 2.18 Å and 6 O at 2.12 to 2.30 Å, where Er had 2 F at 2.19 to 2.26 Å and 6 O at 2.27 to 2.38 Å. At a charge of 0, with one unpaired electron and 84% of the atoms' spin on one Mo, it has 6 O at 2.01 to 2.46 Å and 2 F at 2.14 to 2.18 Å, where Er had 2 F at 2.19 to 2.26 Å and 6 O at 2.27 to 2.38 Å.", "At a charge of 0, DD-RSH-CAM leaves a force of 1.6 eV/Å, net of any in the perfect cell, on an atom, so that state might gain up to some tenths of an eV by relaxing. With self-interaction taken out, the study in r²SCAN traps an electron 1.45 eV from the conduction-band bottom, at a charge of 0. Methods can differ by half an eV or more on such a carrier, even on one structure.", "Where Zr has a partly filled d or f shell, its levels are less sure, since its structures and spins come from semilocal functionals, and a hybrid too can misplace such a shell. At a charge of −1 the extra electrons spread widely from each of the search's usual starting structures that settled in PBEsol, whose conduction band lies too low. So four distorted starting structures were relaxed again at a k-point where that band lies 0.11 eV higher. None gave a settled structure with those electrons localised in the gap. A DX centre isn't ruled out."]}, "run_times": {"this_property": ["Our DFT code, r²SCAN DFPT permittivity and Born charges with their ground state (28 atoms, 24 k-points): 2.5 min on 16 vCPUs (AMD EPYC).", "Our DFT code, RPA@r²SCAN dielectric matrix at one q-point with its ground state (28 atoms, 3 k-points, 1,588 empty bands, 150 eV screening cutoff): 72 s on 16 vCPUs (Intel Xeon).", "Our DFT code, DD-RSH-CAM single point (28 atoms, 18 k-points): 2.6 min on 16 vCPUs (Intel Xeon).", "Our DFT code, DD-RSH-CAM's screened stand-in single point with band energies (28 atoms, 18 k-points, bands at 3 k-points): 5.0 min on 16 vCPUs (Intel Xeon).", "Our DFT code, r²SCAN single point (28 atoms, 24 k-points): 15 s on 4 vCPUs (AMD EPYC).", "Our DFT code, HSE06 single point with band energies (28 atoms, 18 k-points, bands at 3 k-points): 3.5 min on 16 vCPUs (AMD EPYC).", "Our DFT code, r²SCAN single point with band energies (28 atoms, 48 k-points, bands at 4 k-points): 10 s on 16 vCPUs (AMD EPYC).", "Our DFT code, r²SCAN DFPT Γ-point phonons, permittivity and Born charges with their ground state (28 atoms, 24 k-points): 32 min on 16 vCPUs (Intel Xeon).", "pydefect, finite-size charge corrections, 28 runs: 2 to 3 s each on 4 vCPUs, summing to 61 s.", "Its runs, timed or not, include those on the perfect crystal, and the semilocal search for the defect's structures."]}}